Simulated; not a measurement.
{"formula": "Ni2SiAs", "space_group": "Pbca", "property": "plasma frequency and Fermi velocity", "method": {"name": "r²SCAN", "program": "The DFT code and BoltzTraP2 26.3.1", "known_error": "In our tests on 28 metals, its plasma frequencies missed the measured ones by 13% in the median and were mostly too high, most of all in the magnets Fe and FeSn, at 1.7 and 2.6 times the measured."}, "notes": ["BoltzTraP2 interpolated the bands from 4256 irreducible k-points. The sums over the Fermi surface are at 300 K, without spin–orbit coupling. The plasma frequency is Drude's, unscreened. All electrons are taken to have one mean free path λ, which isn't calculated. Correlations that make electrons heavier are left out."], "structure": {"cell": {"a": 5.063, "b": 13.874, "c": 5.991}, "sites": [["Ni", "8c", 0.0101, 0.0573, 0.1974], ["Ni", "8c", 0.017, 0.6676, 0.6966], ["Si", "8c", 0.1812, 0.0581, 0.5705], ["As", "8c", 0.1837, 0.6819, 0.067]], "relaxed_in": "r²SCAN", "starting_structure": "a calculated one from the Materials Project"}, "values": {"plasma_frequency_eV": 3.08, "rms_fermi_velocity_1e5_m_per_s": 3.66, "resistivity_times_mean_free_path_1e-16_ohm_m2": 20.7, "lowest_plasma_frequency_eV": 2.32, "highest_plasma_frequency_eV": 3.51, "resistivity_times_mean_free_path_along_best_axis_1e-16_ohm_m2": 16.1, "resistivity_times_mean_free_path_along_worst_axis_1e-16_ohm_m2": 29.7}, "ground_state": {"method": "r²SCAN", "program": "dft", "energy_above_hull_meV_per_atom": 46, "magnetic_order": "none"}, "notes_on_the_results": {"notes": ["The plasma frequency is 3.51 eV along a, 3.29 along b and 2.32 along c, with a root mean square of 3.08. On their own k-mesh, these sums have 0.36 states per eV and atom at the Fermi level.", "The resistivity times λ is 16.1 × 10⁻¹⁶ Ω m² along a, 20.4 along b and 29.7 along c, with a harmonic mean of 20.7."]}, "run_times": {"this_property": ["r²SCAN single point with band energies, 24 runs (32 atoms, 120 k-points): from 32 s (bands at 44 k-points) to 2.6 min (bands at 426 k-points) on 16 vCPUs (AMD EPYC), summing to 44 min.", "BoltzTraP2, band interpolation and Boltzmann transport, 5 runs (32 atoms): from 3 s (10 bands, 100 irreducible k-points) to 17 s (12 bands, 1,555 irreducible k-points) on 4 vCPUs, summing to 34 s.", "BoltzTraP2, band interpolation and Boltzmann transport (32 atoms, 12 bands, 4,256 irreducible k-points): 79 s on 32 vCPUs (AMD EPYC).", "Together these used 12 vCPU-hours."]}}